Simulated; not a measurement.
{"formula": "Sn4Se3S", "space_group": "Pm", "property": "Bader charges", "method": {"name": "r²SCAN+rVV10, with Bader's analysis of the density", "program": "our DFT code", "known_error": "In our tests on over 100 crystals, our DFT code's and VASP's mean charges of an element differed by 0.01 e in the median, and by about 0.3 e at most, in perchlorates, where our DFT code's match a calculation with all the electrons."}, "notes": ["Sites are numbered by element in the order of the structure's list, and are given only where an element's atoms differ by 0.05 e or more.", "A Bader charge is not an oxidation state: in a salt it's usually smaller, and in an alloy it also counts how the atoms share the space.", "Our own script averages the atoms' charges, and gives any maximum of the density on a bond between two like atoms of a non-metal or metalloid to those atoms.", "The values leave out spin–orbit coupling."], "caution": "The crystal's structure or ground state is in some doubt; see the notes after the results.", "structure": {"cell": {"a": 4.559, "b": 4.079, "c": 11.425, "beta": 90.15}, "sites": [["Sn", "1a", 0, 0, 0], ["Sn", "1a", 0.2405, 0, 0.502], ["Sn", "1b", 0.4662, 0.5, 0.2595], ["Sn", "1b", 0.7451, 0.5, 0.7711], ["Se", "1a", 0.3438, 0, 0.7416], ["Se", "1a", 0.8715, 0, 0.2362], ["Se", "1b", 0.8398, 0.5, 0.5332], ["S", "1b", 0.3674, 0.5, 0.0335]], "relaxed_in": "r²SCAN+rVV10", "starting_structure": "a calculated one from the Open Quantum Materials Database"}, "values": {"mean_charges_e": {"Sn": 0.91, "Se": -0.88, "S": -1.01}, "charges_of_unlike_sites_e": {"Sn1": 0.96, "Sn2": 0.88, "Sn3": 0.92, "Sn4": 0.88}, "mean_basin_volumes_Å3": {"Sn": 23.9, "Se": 29.8, "S": 27.5}}, "ground_state": {"method": "r²SCAN+rVV10", "program": "our DFT code", "energy_above_hull_meV_per_atom": 3, "magnetic_order": "none"}, "notes_on_the_results": {"notes": ["The remaining notes are on the crystal's structure and ground state.", "At its size, the gap in r²SCAN+rVV10 is typically 20 to 40% too narrow, by our tests, and can be under half the real one."]}, "run_times": {"this_property": ["Our DFT code, r²SCAN+rVV10 single point with Bader charges (8 atoms, 192 k-points): 36 s on 4 vCPUs (AMD EPYC)."]}}